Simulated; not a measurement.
{"formula": "Bi6UO12", "space_group": "R-3", "property": "Bader charges", "method": {"name": "r²SCAN, with Bader's analysis of the density", "program": "our DFT code", "known_error": "In our tests on over 100 crystals, our DFT code's and VASP's mean charges of an element differed by 0.01 e in the median, and by about 0.3 e at most, in perchlorates, where our DFT code's match a calculation with all the electrons."}, "notes": ["Sites are numbered by element in the order of the structure's list, and are given only where an element's atoms differ by 0.05 e or more.", "A Bader charge is not an oxidation state: in a salt it's usually smaller, and in an alloy it also counts how the atoms share the space.", "Our own script averages the atoms' charges, and gives any maximum of the density on a bond between two like atoms of a non-metal or metalloid to those atoms.", "The values leave out spin–orbit coupling.", "The remaining notes are on the crystal's structure and ground state.", "Where empty 5f levels set the gap, that in r²SCAN can be far narrower than a hybrid functional's, and we haven't tested it against measurement.", "With spin–orbit coupling a gap in r²SCAN is usually too narrow, so it needn't be nearer the real one than the gap without."], "values": {"mean_charges_e": {"Bi": 1.94, "U": 3.0, "O": -1.22}, "charges_of_unlike_sites_e": {"O1": -1.18, "O2": -1.26}, "mean_basin_volumes_Å3": {"Bi": 19.7, "U": 14.3, "O": 15.0}}, "structure": {"cell": {"a": 10.614, "c": 9.598}, "sites": [["Bi", "18f", 0.0438, 0.2336, 0.6564], ["U", "3a", 0, 0, 0], ["O", "18f", 0.0384, 0.1773, 0.877], ["O", "18f", 0.0372, 0.1952, 0.3844]], "relaxed_in": "r²SCAN", "starting_structure": "a calculated one from the Alexandria database"}, "ground_state": {"method": "r²SCAN", "program": "our DFT code", "energy_above_hull_meV_per_atom": 0, "magnetic_order": "none"}, "run_times": {"this_property": ["Our DFT code, r²SCAN single point with Bader charges (19 atoms, 144 k-points): 14 s on 16 vCPUs (Intel Xeon)."]}}